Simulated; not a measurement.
{"formula": "Ti4ZnGa5", "space_group": "P4/m", "property": "Bader charges", "method": {"name": "r²SCAN, with Bader's analysis of the density", "program": "our DFT code", "known_error": "In our tests on over 100 crystals, our DFT code's and VASP's mean charges of an element differed by 0.01 e in the median, and by about 0.3 e at most, in perchlorates, where our DFT code's match a calculation with all the electrons."}, "notes": ["Sites are numbered by element in the order of the structure's list, and are given only where an element's atoms differ by 0.05 e or more.", "A Bader charge is not an oxidation state: in a salt it's usually smaller, and in an alloy it also counts how the atoms share the space.", "Our own script averages the atoms' charges, and gives any maximum of the density on a bond between two like atoms of a non-metal or metalloid to those atoms.", "Electrons between the atoms, as in an electride, count as an atom's unless the density has a maximum there."], "structure": {"cell": {"a": 6.238, "c": 3.966}, "sites": [["Ti", "4j", 0.1258, 0.304, 0], ["Zn", "1b", 0, 0, 0.5], ["Ga", "1c", 0.5, 0.5, 0], ["Ga", "4k", 0.1818, 0.6079, 0.5]], "relaxed_in": "r²SCAN", "starting_structure": "a calculated one, made by putting other elements into a structure from the Materials Project or the Crystallography Open Database and relaxing it with the learned potential PET-OMat"}, "values": {"mean_charges_e": {"Ti": 1.06, "Zn": -0.67, "Ga": -0.71}, "charges_of_unlike_sites_e": {"Ga1": -0.45, "Ga2": -0.78}, "mean_basin_volumes_Å3": {"Ti": 11.7, "Zn": 17.1, "Ga": 18.1}}, "ground_state": {"method": "r²SCAN", "program": "our DFT code", "energy_above_hull_meV_per_atom": 24, "magnetic_order": "none"}, "run_times": {"this_property": ["Our DFT code, r²SCAN single point with Bader charges (10 atoms, 576 k-points): 38 s on 4 vCPUs (AMD EPYC)."]}}